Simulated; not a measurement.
{"formula": "Mg2PtIn", "space_group": "P6_3/mmc", "property": "orbital make-up of the electronic states", "method": {"name": "r²SCAN, with Löwdin's projections of the states", "program": "our DFT code", "known_error": "In our tests on 61 crystals, our DFT code and VASP agreed within 0.05 eV on a centre and 1 point on a share nine times in ten, but another choice of orbitals often changes a share by 10 to 60% of itself, and typically moves a centre by 0.1 eV, or by 0.3 for an early metal's d and 0.7 for a metal's p."}, "notes": ["Our DFT code projects the states on free atoms' orbitals, made orthogonal by Löwdin's method, and our own script averages over energy, so counts and shares are approximate.", "A shell's centre is the mean energy of the middle 80% of its filled states, over all its element's atoms, and its marks are the means around their 10% and 90% points. Its count includes its share of the bonds, so a formally empty shell has one too.", "Energies are from the Fermi level, and states are counted down to −12 eV, or −17 for In 5s and In 5p. A shell may have gaps between its marks, so its centre is a mean and needn't be a level. Weight in a distant band can pull a mark far out, and the centre too.", "Densities of states are of both spins, and are converged to about 5%, except beside narrow peaks and in dips. Those at the Fermi level are averaged over about 0.1 eV, so beside a steep edge they take in its tail.", "The rest of the states lies in shells that aren't named, such as most elements' outer s, or in no orbital, as between the atoms. Most metals' empty p shells aren't projected on, so their neighbours' counts and shares take in part of that weight.", "These states are calculated without spin–orbit coupling, which would split In 5p and Pt 5d."], "structure": {"cell": {"a": 4.627, "c": 8.45}, "sites": [["Mg", "4f", "1/3", "2/3", 0.5773], ["Pt", "2c", "1/3", "2/3", 0.25], ["In", "2b", 0, 0, 0.25]], "relaxed_in": "r²SCAN", "starting_structure": "a calculated one, made by putting other elements into a structure from the Materials Project or the Crystallography Open Database and relaxing it with the learned potential PET-OMat"}, "values": {"filled_shells": {"Pt 5d": {"electrons_per_atom": 9.3, "centre_eV": -3.46, "lower_mark_eV": -4.5, "upper_mark_eV": -2.3}, "In 5s": {"electrons_per_atom": 1.5, "centre_eV": -5.95, "lower_mark_eV": -8.2, "upper_mark_eV": -1.5}, "In 5p": {"electrons_per_atom": 2.9, "centre_eV": -2.93, "lower_mark_eV": -5.8, "upper_mark_eV": -0.4}}, "states_at_the_fermi_level_per_eV_per_atom": 0.32, "mean_states_per_eV_per_atom_in_ranges_from_the_fermi_level": {"−1.5 to 0 eV": 0.4, "−0.3 to 0 eV": 0.39, "0 to 0.3 eV": 0.27, "0 to 1.5 eV": 0.2}, "shares_at_the_fermi_level_percent": {"In 5p": 47, "Pt 5d": 12, "In 5s": 5, "the rest": 36}, "states_at_the_fermi_level_per_eV_per_atom_of_its_element": {"Pt 5d": 0.15, "In 5s": 0.057, "In 5p": 0.6}}, "ground_state": {"method": "r²SCAN", "program": "our DFT code", "energy_above_hull_meV_per_atom": 0, "magnetic_order": "none"}, "notes_on_the_results": {"notes": ["Within 1.5 eV of the Fermi level the density of states, per eV and atom and averaged over about 0.1 eV, is highest (0.48) at −0.45 eV. It stays above half of that from −2.23 to +0.28 eV. Within 1.5 eV of the Fermi level it is lowest (0.15) at +1.00 eV."]}, "run_times": {"this_property": ["Our DFT code, r²SCAN single point with density of states (8 atoms, 405 k-points, 2,048-point k-mesh for the density of states): 40 s on 4 vCPUs (Intel Xeon)."]}}